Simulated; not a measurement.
{"film": "amorphous In–Ga–Zn oxide (In:Ga:Zn = 1:4:1)", "defect": "an oxygen vacancy", "method": "Plane-wave PAW DFT in VASP 6.6.1, with the potentials In_d, Ga_d_GW, Zn, O and H, at 450 eV, in a periodic amorphous cell of about 72 metal atoms, made self-consistent at the one k-point (¼, ¼, ¼). Each run begins with a rough one in PBEsol, which in a charged cell gives a BRMIX warning, as it starts from neutral atoms. Every run is a single point at a structure that r²SCAN relaxed in our DFT code, in a cell that a learned potential had quenched. A defect's structure is a minimum from a search about one site. It needn't be the lowest there, nor its charge the stable one. The cell has one defect for about 100 O, and a uniform background cancels any charge. Its O are matched to the perfect film's by the least movement, which also names any vacant site, and a distance from the defect is from the nearest of that site and its H. r²SCAN and LAK are meta-GGAs, and HSE06 is a screened hybrid. A hyperfine coupling, as ESR or ENDOR sees it, is between the cell's one unpaired electron and a nucleus, with the atoms at rest, scalar relativity and no spin–orbit coupling. It has an isotropic (Fermi contact) part and a dipolar one, and its principal values include both. The core's polarisation is included for O, and left out for the metals. The nuclear g-factors are 5.586 for ¹H, −0.758 for ¹⁷O, 1.231 for ¹¹⁵In, 1.344 for ⁶⁹Ga and 0.350 for ⁶⁷Zn, from PySCF's table. An atom's spin is that within its own sphere, so the atoms' spins add up to less than one, and H's small sphere holds only about 37% of a neutral H atom's. The spread is the share of the atoms over which the spin lies, by the participation ratio of their spins' sizes. The pattern's standard deviation is that in field of all the ESR lines together, resolved splittings included, from the couplings of all the cell's In, Ga and H, taken as those isotopes, over all directions, at a g of 2 and in a much greater field. It isn't one line's width, and where one nucleus gives most of it, ESR may see separate lines. In, Ga and Zn count as bonded to O within 2.65, 2.35 and 2.5 Å, and to H within 2.45, 2.2 and 2.25, and H to O within 1.3.", "film's_making": "The film is modelled by 8 cubic, periodic and stoichiometric cells of 174 atoms, with no surface and no hydrogen of their own. A learned potential cooled each from a melt, at 10 K/ps from 1,900 to 700 K, at no pressure. r²SCAN relaxed the cells to zero pressure, though a cube keeps a shear stress of about 1 GPa, and aged them: it put a vacancy (neutral, and +2) or a proton at each O, or a hydride beside each metal atom, relaxed, undid that and relaxed again, and kept any form that was over 0.04 eV lower with no O–O or metal–metal bond. A wider search can still find lower ones. A sputtered or ALD film isn't made so, and its structure may differ.", "known_errors": "Such a form is almost never the stable one, and many sites have none. Of about 2,100, 99% lay over the mean of the two neighbouring charges in HSE06, and a neutral H atom by 1.7 to 3.2 eV. In eight small radicals in r²SCAN, each element's largest principal values were on average within 3% of those of PySCF with all electrons. In another, whose spin lies in a p orbital of O, r²SCAN's isotropic part there was 50% too large, and HSE06's 4%. At a Zn with spin in its d shell, the core's term that is left out can exceed the isotropic coupling. In six defects' cells in r²SCAN, four k-points moved the largest isotropic coupling by at most 3%, though in three the gap closed, so a larger cell, which wasn't tried, might not hold the electron so. LAK's and HSE06's values are at r²SCAN's structure, and would differ at their own. No second code has repeated a film.", "lab_check": "Against the largest principal values at ten nuclei, of interstitial Zn in ZnSe, H in CaF₂, muonium in MgO and the radicals ZnH, GaO and InO, HSE06's median miss was 5%, with eight within 30%, which passes our bars of 15% and three quarters. r²SCAN's was 5%, and LAK's 6%. But the only Ga and In among them, in GaO and InO, were 46 and 68% too small in HSE06, 30 and 44% in r²SCAN, and 10 and 12% in LAK. We found no measured coupling of a vacancy, or in a film.", "series": "Hyperfine couplings: oxygen vacancies in amorphous In–Ga–Zn oxide (In:Ga:Zn = 1:4:1)", "cell": {"name": "cell 1, site 158", "atoms_with_no_defect": "In12 Ga48 Zn12 O102", "side_Å": 12.91, "film's_density_g/cm³": 5.53}, "charge": "+1", "metals_about_the_vacant_site_in_the_perfect_film": "InGa2", "atoms_within_4_Å_of_the_defect_or_described_below,_by_their_numbers_in_this_cell,_xyz_in_Å": "the vacant site: 0.00 0.00 0.00; Ga 25: 1.61 0.30 -0.49; Ga 55: -1.98 -0.38 -0.95; O 115: -1.94 -0.94 0.97; In 1: -0.60 -0.10 2.40; O 82: -0.49 2.77 0.29; O 146: 2.81 -0.39 0.73; O 141: 1.77 0.32 -2.33; O 145: 0.98 1.23 2.50; O 85: 2.30 2.00 -0.03; Ga 45: 1.09 2.62 1.27; O 132: -3.02 1.04 -0.28; O 83: 0.68 -1.71 2.66; O 113: -1.93 0.54 -2.59; O 172: 0.76 -2.70 -1.72; O 110: -2.14 -2.14 -1.41; Ga 53: -2.23 2.41 0.74; O 134: -2.14 1.41 2.35; Ga 51: 2.37 -1.70 1.92; Ga 16: 1.71 -1.53 -2.85; O 159: -0.10 -1.35 -3.68; Ga 36: -3.69 0.02 1.39; Zn 68: 4.00 1.01 1.20; Ga 26: 1.79 1.52 -3.74", "electrons": "one more than O²⁻, OH⁻, H⁻ and H₂ need", "energy_over_the_mean_of_the_two_neighbouring_charges'_forms_in_HSE06_in_dft,_which_is_positive_if_this_form_is_never_the_stable_one_eV": 1.0, "spin's_spread": {"r²SCAN": 0.027, "LAK": 0.028, "HSE06": 0.025}, "atom_with_the_most_spin_in_its_sphere": {"r²SCAN": "Ga 25", "LAK": "Ga 25", "HSE06": "Ga 25"}, "nuclei,_which_are_any_H_and_the_atoms_with_the_most_spin_or_contact_density": [{"nucleus": "⁶⁹Ga of atom 25", "neighbours": "O at 1.85, 1.85 and 1.89 Å; nearest metal Ga at 2.96 Å", "from_the_defect_Å": 1.71, "in_the_perfect_film": "O at 1.83, 1.84, 1.85 and 1.87 Å; nearest metal Ga at 3.00 Å", "moved_from_there_Å": 0.14, "spin_in_s,_p_and_d": {"r²SCAN": "0.132 0.118 0.008", "LAK": "0.133 0.115 0.007", "HSE06": "0.134 0.119 0.011"}, "isotropic_coupling_MHz": {"r²SCAN": 2572, "LAK": 2615, "HSE06": 2588}, "principal_values_MHz": {"r²SCAN": [2496, 2500, 2719], "LAK": [2537, 2539, 2768], "HSE06": [2511, 2515, 2739]}}, {"nucleus": "¹⁷O of atom 146", "neighbours_(and_how_many_O_each_metal_has)": "Ga at 1.82 Å (4 O), Ga at 1.85 Å (3 O), Zn at 1.89 Å (4 O)", "from_the_defect_Å": 2.93, "in_the_perfect_film": "Ga at 1.82 Å (4 O), Ga at 1.84 Å (4 O), Zn at 1.94 Å (4 O)", "moved_from_there_Å": 0.21, "spin_in_s,_p_and_d": {"r²SCAN": "0.006 0.061 0.000", "LAK": "0.006 0.063 0.000", "HSE06": "0.006 0.059 0.000"}, "isotropic_coupling_MHz": {"r²SCAN": -49.4, "LAK": -50.6, "HSE06": -48.5}, "principal_values_MHz": {"r²SCAN": [-36.5, -37.1, -74.5], "LAK": [-38.3, -38.7, -74.8], "HSE06": [-35.8, -36.5, -73.1]}}, {"nucleus": "¹⁷O of atom 141", "neighbours_(and_how_many_O_each_metal_has)": "Ga at 1.85 Å (3 O), Ga at 1.85 Å (4 O), Ga at 1.92 Å (5 O)", "from_the_defect_Å": 2.95, "in_the_perfect_film": "Ga at 1.85 Å (4 O), Ga at 1.85 Å (4 O), Ga at 1.92 Å (5 O)", "moved_from_there_Å": 0.05, "spin_in_s,_p_and_d": {"r²SCAN": "0.008 0.056 0.000", "LAK": "0.008 0.061 0.000", "HSE06": "0.008 0.054 0.000"}, "isotropic_coupling_MHz": {"r²SCAN": -70.3, "LAK": -71.3, "HSE06": -70.3}, "principal_values_MHz": {"r²SCAN": [-58.5, -58.9, -93.5], "LAK": [-59.5, -59.7, -94.5], "HSE06": [-58.8, -59.2, -92.8]}}, {"nucleus": "⁶⁹Ga of atom 55", "neighbours": "O at 1.83, 1.88, 1.89 and 2.00 Å; nearest metal Ga at 2.93 Å", "from_the_defect_Å": 2.23, "in_the_perfect_film": "O at 1.87, 1.87, 1.95, 1.95 and 2.15 Å; nearest metal Ga at 3.06 Å", "moved_from_there_Å": 0.37, "spin_in_s,_p_and_d": {"r²SCAN": "0.005 0.010 0.004", "LAK": "0.003 0.008 0.004", "HSE06": "0.005 0.011 0.004"}, "isotropic_coupling_MHz": {"r²SCAN": 96, "LAK": 73, "HSE06": 83}, "principal_values_MHz": {"r²SCAN": [87, 88, 114], "LAK": [64, 65, 91], "HSE06": [74, 75, 101]}}, {"nucleus": "⁶⁹Ga of atom 26", "neighbours": "O at 1.83, 1.85, 1.85 and 1.86 Å; nearest metal Ga at 3.12 Å", "from_the_defect_Å": 4.41, "in_the_perfect_film": "O at 1.82, 1.85, 1.85 and 1.86 Å; nearest metal Ga at 3.12 Å", "moved_from_there_Å": 0.04, "spin_in_s,_p_and_d": {"r²SCAN": "0.003 0.004 0.001", "LAK": "0.003 0.004 0.001", "HSE06": "0.003 0.004 0.001"}, "isotropic_coupling_MHz": {"r²SCAN": 57.0, "LAK": 48.9, "HSE06": 53.5}, "principal_values_MHz": {"r²SCAN": [53.7, 54.1, 63.0], "LAK": [45.6, 46.0, 55.1], "HSE06": [50.3, 50.7, 59.5]}}, {"nucleus": "⁶⁷Zn of atom 68", "neighbours": "O at 1.89, 1.89, 2.15 and 2.32 Å; nearest metal Ga at 2.79 Å", "from_the_defect_Å": 4.29, "in_the_perfect_film": "O at 1.92, 1.94, 2.09 and 2.46 Å; nearest metal Ga at 3.03 Å", "moved_from_there_Å": 0.82, "spin_in_s,_p_and_d": {"r²SCAN": "0.003 0.001 0.001", "LAK": "0.003 0.001 0.001", "HSE06": "0.003 0.001 0.001"}, "isotropic_coupling_MHz": {"r²SCAN": 15.8, "LAK": 14.3, "HSE06": 14.7}, "principal_values_MHz": {"r²SCAN": [15.1, 15.8, 16.5], "LAK": [13.6, 14.2, 15.0], "HSE06": [14.1, 14.6, 15.3]}}], "ESR_pattern's_standard_deviation_mT": {"whole": {"r²SCAN": 103.0, "LAK": 104.7, "HSE06": 103.6}, "without_the_nucleus_that_adds_most": {"r²SCAN": 6.5, "LAK": 5.1, "HSE06": 5.8}}, "run_times": ["r²SCAN single point with spin, and hyperfine couplings, in VASP (173 atoms): 1,995 s on 16 vCPUs (AMD EPYC).", "LAK single point with spin, and hyperfine couplings, in VASP (173 atoms): 2,524 s on 16 vCPUs (AMD EPYC).", "HSE06 single point with spin, and hyperfine couplings, in VASP (173 atoms): 3,988 s on 32 vCPUs (Intel Xeon)."]}